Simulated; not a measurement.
{"material": "amorphous Si₂Ta₂O₉ on monolayer MoS₂", "family": "amorphous insulators on monolayer channels", "design": {"channel": "MoS2", "host": "Si", "guest": "Ta", "share": 0.5, "nitrogen": 0}, "what": "one periodic stack of amorphous Si₂Ta₂O₉ and monolayer MoS₂, with two interfaces", "formula": "Mo12Ta18H8O85S24Si18", "method": "A stack is periodic, with one perfect trigonal prismatic sheet of 12 formula units between the two faces of a film of the insulator. The film was melted and quenched alone by the learned potential PET-MAD, with every mass set to 25 u, and four hydrogens on each face, which extra anions balance (two H₂O in an oxide). Restraints kept it within 21 Å, the anions apart, and each hydrogen on an anion near its face. That potential, with D3's dispersion, laid the sheet on the film and set the stack's height. Then r²SCAN+rVV10 relaxed its atoms for up to about eight steps at Γ, and r²SCAN at one other k-point lined up the sheet and the film's middle by the potentials at their atoms. The insulator's edges are medians over 6 cells of the glass alone, which PET-MAD quenched and r²SCAN relaxed. They are from PBE0 with 1/ε∞ of exact exchange, in one snapshot of PET-MAD's zero-point and 300 K vibrations. The sheet is cut from the 2H crystal, as r²SCAN+rVV10 relaxes that. Its edges are the free sheet's in HSE06, each moved as spin–orbit coupling moves r²SCAN's. The code is our DFT code, but for the crystal, the spin–orbit shifts and the glass's ε∞, which are VASP's.", "check_against_measurements": {"summary": "This method failed its check, against 20 barriers for holes by photoemission on MoS₂ and WS₂ of one or more layers. A change of insulator was 1.31 eV off (root mean square), where 0.5 was allowed and predicting no change gives 1.28. The values were 1.0 eV off, and the worst, one each of TiO₂ and ZnO, 2.5 eV. Three changes of channel on silica were 0.95 eV off, against 0.57. Six conduction edges by internal photoemission were from 0.4 eV too low to 1.4 eV too high. These figures are from before hydrogen was tethered to the anions in the melt. The channel's gap, which the barrier for electrons subtracts, is unchecked, as are the density, the permittivity and the bonds.", "properties": {}}, "caveats": ["The barriers rest on the dipoles of the film's faces, which the potential and the assumed amount of hydrogen set, and the standard errors leave that out. The potential feels no long-range field, and nothing keeps a film unpolarised. So a stack's barriers are for the film's middle, between faces whose own can differ by 2 eV. An insulator that is grown on a sheet may meet it quite differently, and its screening of the sheet's gap isn't included.", "A stack has a gap if r²SCAN gives it over 0.3 eV at its one k-point. The others are averaged in, and the mean is unsound if they are the majority.", "By our own rule, a cell is partly crystallised if its cations' strongest Bragg peak is over half a perfect crystal's. Glassy ones have 0.15 to 0.4 of it, and some lie between.", "The hybrid's gaps of these glasses can miss those of real films by about 2 eV either way. Silica's is 9.9 eV against a measured 8.9 (Afanas'ev and Stesmans, 2000).", "The quick quench leaves defects in some films, such as molecules of water, or silicon with under four anions."], "against_photoemission": "This very pair wasn't compared. In the check's SiO₂ on monolayer MoS₂, the insulator's conduction edge over the channel's valence edge is 1.41 eV above one group's measured value. In the check's SiO₂ on multilayer MoS₂, the insulator's conduction edge over the channel's valence edge is 0.97 eV above one group's measured value. This design may miss by another amount.", "this_stack": {"electron_barrier_ev": 0.877, "hole_barrier_ev": 3.793, "r2scan_gap_at_one_k_point_ev": 1.73}, "mean_of_all_stacks": {"electron_barrier_ev": 1.245, "hole_barrier_ev": 3.424, "percent_with_a_gap": 100.0}, "partly_crystallised": false, "strongest_bragg_peak_of_the_cations": 0.226, "closest_pair_across_without_hydrogen": {"atoms": "S–O", "angstrom": 2.86}, "hydrogens_on_no_anion": 0, "oxygens_with_two_or_more_hydrogens": 2, "silicons_with_under_four_anions": 0, "quench_ps": 14.1, "structure_from_learned_potential": {"lattice_angstrom": [[11.0, 0.0, 0.0], [-5.5, 9.526, 0.0], [0.0, 0.0, 25.592]], "sites_fractional": [["Mo", 0.179, 0.6771, 0.0627], ["S", 0.8478, 0.3457, 0.004], ["S", 0.8445, 0.3431, 0.1241], ["Mo", 0.3435, 0.0093, 0.0627], ["S", 0.0111, 0.6765, 0.0023], ["S", 0.013, 0.6779, 0.124], ["Mo", 0.1787, 0.1765, 0.0633], ["S", 0.8453, 0.8435, 0.0023], ["S", 0.8453, 0.8431, 0.1237], ["Mo", 0.3466, 0.5106, 0.0622], ["S", 0.0131, 0.1771, 0.0029], ["S", 0.0121, 0.1764, 0.1243], ["Mo", 0.512, 0.8436, 0.0626], ["S", 0.1785, 0.5095, 0.002], ["S", 0.1828, 0.5124, 0.1231], ["Mo", 0.5112, 0.3441, 0.0629], ["S", 0.1777, 0.0104, 0.0021], ["S", 0.1781, 0.0097, 0.1237], ["Mo", 0.6786, 0.677, 0.0629], ["S", 0.3447, 0.3425, 0.002], ["S", 0.3451, 0.3448, 0.1238], ["Mo", 0.8457, 0.0099, 0.0631], ["S", 0.513, 0.6774, 0.0016], ["S", 0.5121, 0.6775, 0.1233], ["Mo", 0.679, 0.1769, 0.0629], ["S", 0.3453, 0.8439, 0.0017], ["S", 0.3449, 0.844, 0.1232], ["Mo", 0.8452, 0.5108, 0.0638], ["S", 0.511, 0.1765, 0.0027], ["S", 0.5114, 0.177, 0.1226], ["Mo", 0.0119, 0.8436, 0.0629], ["S", 0.6788, 0.5101, 0.0024], ["S", 0.6778, 0.511, 0.1241], ["Mo", 0.0134, 0.3437, 0.0638], ["S", 0.6795, 0.011, 0.0021], ["S", 0.6784, 0.0102, 0.1238], ["O", 0.0285, 0.4635, 0.2165], ["O", 0.0474, 0.0227, 0.7607], ["O", 0.4558, 0.8777, 0.775], ["Si", 0.6085, 0.9388, 0.8021], ["Ta", 0.589, 0.6507, 0.7614], ["Si", 0.0222, 0.6113, 0.74], ["Ta", 0.0175, 0.3548, 0.2675], ["O", 0.6145, 0.0209, 0.4201], ["O", 0.1459, 0.1999, 0.6011], ["Si", 0.8575, 0.6608, 0.8225], ["O", 0.6474, 0.2007, 0.7084], ["O", 0.3874, 0.0273, 0.4417], ["O", 0.2875, 0.6634, 0.6423], ["Ta", 0.5487, 0.7922, 0.279], ["O", 0.5319, 0.6427, 0.8256], ["Ta", 0.2531, 0.2911, 0.5396], ["O", 0.8667, 0.2188, 0.5327], ["O", 0.1868, 0.3363, 0.7253], ["O", 0.9703, 0.9768, 0.3328], ["O", 0.5172, 0.6029, 0.2627], ["Si", 0.5361, 0.0538, 0.4676], ["O", 0.7025, 0.2252, 0.3528], ["O", 0.7609, 0.5515, 0.8678], ["Ta", 0.0378, 0.2104, 0.7698], ["O", 0.1266, 0.9044, 0.6201], ["O", 0.6496, 0.2122, 0.4876], ["O", 0.8373, 0.5603, 0.4172], ["Si", 0.0859, 0.0435, 0.3787], ["O", 0.7687, 0.663, 0.7736], ["O", 0.2178, 0.5166, 0.3984], ["Ta", 0.7469, 0.9625, 0.6836], ["O", 0.2558, 0.6872, 0.5303], ["O", 0.1863, 0.6591, 0.7402], ["Si", 0.6692, 0.3813, 0.8614], ["O", 0.1499, 0.2852, 0.4768], ["O", 0.5003, 0.702, 0.5202], ["Ta", 0.8696, 0.0443, 0.2926], ["O", 0.327, 0.2104, 0.6957], ["O", 0.8705, 0.7276, 0.614], ["Ta", 0.0676, 0.9969, 0.8297], ["Si", 0.864, 0.2523, 0.5953], ["Ta", 0.2659, 0.3815, 0.4188], ["O", 0.6917, 0.8849, 0.7604], ["O", 0.9094, 0.1725, 0.3516], ["Si", 0.38, 0.1983, 0.8213], ["Ta", 0.616, 0.3606, 0.5962], ["O", 0.4432, 0.3566, 0.5615], ["O", 0.3419, 0.9393, 0.6911], ["O", 0.8752, 0.14, 0.7271], ["O", 0.9376, 0.816, 0.8517], ["O", 0.4853, 0.1861, 0.6252], ["O", 0.689, 0.4808, 0.534], ["Si", 0.312, 0.9499, 0.3863], ["O", 0.4909, 0.938, 0.5135], ["Ta", 0.1715, 0.5629, 0.5896], ["Ta", 0.4469, 0.1279, 0.698], ["O", 0.4036, 0.7469, 0.4399], ["Si", 0.017, 0.7387, 0.6344], ["O", 0.4868, 0.4552, 0.7378], ["O", 0.8625, 0.2071, 0.9036], ["O", 0.405, 0.2901, 0.2679], ["O", 0.9254, 0.9406, 0.5384], ["O", 0.5201, 0.1372, 0.2453], ["Ta", 0.8589, 0.6073, 0.4822], ["Ta", 0.5627, 0.572, 0.5202], ["O", 0.442, 0.0102, 0.3444], ["O", 0.4364, 0.6546, 0.724], ["O", 0.0188, 0.1715, 0.2522], ["O", 0.8146, 0.1909, 0.2557], ["Ta", 0.3685, 0.7729, 0.711], ["O", 0.7, 0.7519, 0.6825], ["O", 0.4104, 0.4374, 0.472], ["O", 0.0452, 0.6354, 0.5999], ["Si", 0.8261, 0.3, 0.4886], ["O", 0.9187, 0.4483, 0.7245], ["O", 0.4393, 0.1475, 0.7743], ["O", 0.1775, 0.2161, 0.3776], ["Si", 0.4077, 0.7692, 0.5024], ["O", 0.7182, 0.6756, 0.4797], ["O", 0.6074, 0.6379, 0.5909], ["O", 0.2546, 0.0599, 0.8519], ["O", 0.4128, 0.7113, 0.3371], ["O", 0.1791, 0.0768, 0.5217], ["Si", 0.0376, 0.9515, 0.4923], ["Si", 0.3145, 0.6878, 0.3873], ["O", 0.9014, 0.4633, 0.5057], ["O", 0.6938, 0.3009, 0.9079], ["O", 0.6154, 0.8954, 0.8619], ["O", 0.1983, 0.992, 0.3702], ["O", 0.0187, 0.3795, 0.6111], ["O", 0.9631, 0.419, 0.3292], ["O", 0.8874, 0.3035, 0.4309], ["O", 0.021, 0.7964, 0.4889], ["Si", 0.7118, 0.6567, 0.6371], ["Ta", 0.389, 0.4362, 0.2947], ["Ta", 0.7898, 0.2746, 0.7599], ["O", 0.4996, 0.3162, 0.8578], ["Si", 0.6027, 0.0574, 0.3597], ["Si", 0.8681, 0.2899, 0.3687], ["O", 0.6678, 0.4922, 0.6509], ["O", 0.921, 0.9755, 0.655], ["O", 0.421, 0.449, 0.3662], ["Ta", 0.0359, 0.004, 0.5997], ["O", 0.9761, 0.3205, 0.8], ["O", 0.235, 0.7787, 0.3831], ["O", 0.9838, 0.6422, 0.7983], ["O", 0.6958, 0.1073, 0.8025], ["O", 0.7441, 0.878, 0.2553], ["O", 0.6552, 0.9706, 0.3233], ["O", 0.0125, 0.9969, 0.4355], ["O", 0.4656, 0.8398, 0.2325], ["O", 0.2855, 0.2626, 0.7952], ["O", 0.0049, 0.7095, 0.6962], ["O", 0.0214, 0.1314, 0.8448], ["O", 0.2174, 0.4222, 0.2833], ["O", 0.724, 0.3623, 0.8042], ["O", 0.5613, 0.9, 0.6722], ["O", 0.7974, 0.1098, 0.6296], ["Si", 0.33, 0.327, 0.7346], ["O", 0.7591, 0.3188, 0.5989], ["O", 0.2576, 0.4544, 0.5615], ["H", 0.7303, 0.1963, 0.2616], ["H", 0.4432, 0.2258, 0.2615], ["H", 0.5316, 0.1485, 0.2077], ["H", 0.4711, 0.0362, 0.2504], ["H", 0.7616, 0.2653, 0.9052], ["H", 0.9257, 0.2516, 0.8746], ["H", 0.5784, 0.7941, 0.865], ["H", 0.8081, 0.1093, 0.8939]]}, "structure_after_r2scan": {"lattice_angstrom": [[11.0, 0.0, 0.0], [-5.5, 9.526, 0.0], [0.0, 0.0, 25.592]], "sites_fractional": [["Mo", 0.1912, 0.6581, 0.0617], ["S", 0.8614, 0.3264, 0.0026], ["S", 0.8577, 0.3242, 0.1234], ["Mo", 0.3574, 0.991, 0.0611], ["S", 0.024, 0.6575, 0.0008], ["S", 0.0252, 0.6591, 0.1229], ["Mo", 0.1918, 0.1584, 0.0617], ["S", 0.8579, 0.8255, 0.0009], ["S", 0.8588, 0.8251, 0.1232], ["Mo", 0.3591, 0.4921, 0.0615], ["S", 0.0246, 0.1584, 0.0011], ["S", 0.0259, 0.1581, 0.1232], ["Mo", 0.5238, 0.8245, 0.0626], ["S", 0.1914, 0.4912, 0.0008], ["S", 0.1945, 0.493, 0.1227], ["Mo", 0.5252, 0.3258, 0.0614], ["S", 0.1906, 0.9915, 0.0002], ["S", 0.1918, 0.9917, 0.1226], ["Mo", 0.6917, 0.6588, 0.0622], ["S", 0.3583, 0.3251, 0.0003], ["S", 0.3586, 0.3253, 0.1226], ["Mo", 0.8582, 0.9916, 0.0623], ["S", 0.5257, 0.6595, 0.0009], ["S", 0.5246, 0.6581, 0.1233], ["Mo", 0.6925, 0.1582, 0.0618], ["S", 0.3581, 0.8242, 0.0006], ["S", 0.3561, 0.825, 0.1226], ["Mo", 0.8583, 0.4918, 0.0625], ["S", 0.5258, 0.1584, 0.0004], ["S", 0.5246, 0.1582, 0.1215], ["Mo", 0.0247, 0.825, 0.0616], ["S", 0.6925, 0.4929, 0.0011], ["S", 0.6908, 0.4915, 0.1232], ["Mo", 0.0261, 0.3253, 0.0628], ["S", 0.6898, 0.9891, 0.002], ["S", 0.6913, 0.9917, 0.1236], ["O", 0.0359, 0.473, 0.2168], ["O", 0.0492, 0.0333, 0.7637], ["O", 0.4483, 0.8803, 0.7744], ["Si", 0.6023, 0.9454, 0.8005], ["Ta", 0.5843, 0.6566, 0.7609], ["Si", 0.0178, 0.6175, 0.7386], ["Ta", 0.0162, 0.3626, 0.2679], ["O", 0.6099, 0.0284, 0.4199], ["O", 0.1485, 0.2083, 0.6014], ["Si", 0.8542, 0.6712, 0.8211], ["O", 0.6426, 0.2065, 0.7057], ["O", 0.3837, 0.0358, 0.4425], ["O", 0.2812, 0.6692, 0.6416], ["Ta", 0.5437, 0.8, 0.2787], ["O", 0.528, 0.6519, 0.8248], ["Ta", 0.2516, 0.2992, 0.5384], ["O", 0.8605, 0.2225, 0.5317], ["O", 0.1865, 0.3409, 0.7332], ["O", 0.9635, 0.9842, 0.3337], ["O", 0.5106, 0.6091, 0.2638], ["Si", 0.5326, 0.0613, 0.4675], ["O", 0.6984, 0.2344, 0.3532], ["O", 0.7539, 0.5603, 0.865], ["Ta", 0.0274, 0.2151, 0.7729], ["O", 0.125, 0.9115, 0.6186], ["O", 0.6455, 0.2206, 0.4874], ["O", 0.8374, 0.5656, 0.4185], ["Si", 0.0789, 0.0505, 0.3793], ["O", 0.7672, 0.6764, 0.7719], ["O", 0.2116, 0.5259, 0.3991], ["Ta", 0.7443, 0.9679, 0.6835], ["O", 0.2541, 0.693, 0.5298], ["O", 0.1821, 0.6647, 0.7399], ["Si", 0.6799, 0.3902, 0.861], ["O", 0.1457, 0.295, 0.4776], ["O", 0.5, 0.7095, 0.5199], ["Ta", 0.8643, 0.0524, 0.2919], ["O", 0.3208, 0.212, 0.7002], ["O", 0.8676, 0.736, 0.613], ["Ta", 0.0713, 0.0079, 0.8325], ["Si", 0.8593, 0.2555, 0.5942], ["Ta", 0.2607, 0.3905, 0.418], ["O", 0.687, 0.8919, 0.7601], ["O", 0.9067, 0.1834, 0.3508], ["Si", 0.386, 0.1944, 0.8248], ["Ta", 0.6129, 0.3663, 0.5972], ["O", 0.4439, 0.3657, 0.5607], ["O", 0.3363, 0.9417, 0.6896], ["O", 0.8696, 0.1445, 0.7269], ["O", 0.9356, 0.8258, 0.8505], ["O", 0.4762, 0.195, 0.6263], ["O", 0.6892, 0.489, 0.5356], ["Si", 0.3081, 0.9592, 0.3868], ["O", 0.4892, 0.9455, 0.5136], ["Ta", 0.1668, 0.5689, 0.5886], ["Ta", 0.4413, 0.1305, 0.6986], ["O", 0.4015, 0.7541, 0.4401], ["Si", 0.0144, 0.7464, 0.6329], ["O", 0.4843, 0.4597, 0.7401], ["O", 0.8121, 0.1483, 0.9069], ["O", 0.403, 0.2938, 0.271], ["O", 0.9238, 0.9521, 0.5394], ["O", 0.5232, 0.1458, 0.2442], ["Ta", 0.8566, 0.6139, 0.4832], ["Ta", 0.5574, 0.5755, 0.5208], ["O", 0.4377, 0.02, 0.345], ["O", 0.434, 0.6601, 0.7216], ["O", 0.0137, 0.1783, 0.2517], ["O", 0.8114, 0.1999, 0.256], ["Ta", 0.3637, 0.7776, 0.7102], ["O", 0.6972, 0.7588, 0.6818], ["O", 0.4033, 0.4398, 0.4731], ["O", 0.0393, 0.6411, 0.598], ["Si", 0.822, 0.3064, 0.488], ["O", 0.9156, 0.455, 0.7221], ["O", 0.4392, 0.1449, 0.7752], ["O", 0.1699, 0.2232, 0.3785], ["Si", 0.4072, 0.7768, 0.5023], ["O", 0.7136, 0.6774, 0.48], ["O", 0.6021, 0.6432, 0.5914], ["O", 0.256, 0.0569, 0.8537], ["O", 0.4094, 0.7211, 0.3379], ["O", 0.178, 0.0862, 0.5207], ["Si", 0.0337, 0.96, 0.493], ["Si", 0.3106, 0.6969, 0.3876], ["O", 0.8983, 0.4689, 0.5069], ["O", 0.7439, 0.3364, 0.904], ["O", 0.6082, 0.9021, 0.8606], ["O", 0.1936, 0.0015, 0.372], ["O", 0.0137, 0.3836, 0.6097], ["O", 0.9599, 0.4297, 0.329], ["O", 0.8843, 0.3123, 0.4305], ["O", 0.0166, 0.8044, 0.4905], ["Si", 0.7091, 0.6629, 0.6366], ["Ta", 0.3873, 0.4415, 0.2958], ["Ta", 0.7845, 0.2823, 0.7581], ["O", 0.5081, 0.304, 0.8626], ["Si", 0.5988, 0.0664, 0.3594], ["Si", 0.8648, 0.3, 0.368], ["O", 0.6672, 0.4997, 0.6515], ["O", 0.9221, 0.9824, 0.6571], ["O", 0.4174, 0.4581, 0.3682], ["Ta", 0.0348, 0.0134, 0.6007], ["O", 0.9632, 0.3259, 0.7996], ["O", 0.2311, 0.788, 0.3845], ["O", 0.9779, 0.6486, 0.7965], ["O", 0.6865, 0.1137, 0.8005], ["O", 0.7391, 0.885, 0.2555], ["O", 0.6512, 0.9796, 0.3233], ["O", 0.0052, 0.0028, 0.4362], ["O", 0.4613, 0.8527, 0.2341], ["O", 0.2966, 0.2663, 0.8011], ["O", 0.0031, 0.717, 0.6946], ["O", 0.0218, 0.1434, 0.8463], ["O", 0.2139, 0.4239, 0.2867], ["O", 0.7189, 0.3723, 0.8005], ["O", 0.5586, 0.9074, 0.6724], ["O", 0.7975, 0.1126, 0.628], ["Si", 0.3285, 0.3284, 0.7406], ["O", 0.7526, 0.3196, 0.5995], ["O", 0.2566, 0.4615, 0.5626], ["H", 0.7257, 0.204, 0.2602], ["H", 0.4419, 0.2314, 0.2621], ["H", 0.5371, 0.1628, 0.2066], ["H", 0.4734, 0.0435, 0.2464], ["H", 0.765, 0.2575, 0.9023], ["H", 0.8985, 0.1742, 0.8884], ["H", 0.5707, 0.8013, 0.8651], ["H", 0.7436, 0.0543, 0.8947]]}, "definitions": "The barrier for holes is the channel's valence edge less the insulator's, and that for electrons is the insulator's conduction edge less the channel's. By our own rule, the glass's valence edge passes over one filled level for every 20 anions, which in oxides usually puts it 0.2 to 0.7 eV under the highest, and with nitrogen can put it further. Its conduction edge passes over up to as many empty levels that are spread over fewer than ten atoms.", "run_times": ["r²SCAN and HSE06 on the channel in our DFT code, 2 runs (3 to 12 atoms): 8 to 30 s each on 16 vCPUs (AMD EPYC, Intel Xeon).", "melt, quench and vibrations of the glass with PET-MAD, 6 runs (104 atoms): 1,718 to 2,191 s each on 4 vCPUs (AMD EPYC).", "r²SCAN relaxation of the glass in our DFT code, 6 runs (104 atoms): 182 to 539 s each on 16 vCPUs (AMD EPYC, Intel Xeon).", "levels of the glass in our DFT code, once with HSE06 and twice with dielectric-dependent PBE0, 6 runs (104 atoms): 229 to 577 s each on 16 vCPUs (AMD EPYC, Intel Xeon).", "melt and quench of the film with PET-MAD, 16 runs (129 atoms): 818 to 2,150 s each on 4 vCPUs (AMD EPYC, Intel Xeon).", "relaxation of the sheet on the film with PET-MAD and D3, 16 runs (165 atoms): 249 to 779 s each on 4 vCPUs (AMD EPYC, Intel Xeon).", "r²SCAN+rVV10 relaxation of the stack in our DFT code, 16 runs (165 atoms): 58 to 163 s each on 16 vCPUs (AMD EPYC, Intel Xeon)."]}